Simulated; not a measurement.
{"formula": "HfTiSe4", "space_group": "C2/m", "property": "refractive index and optical absorption", "method": {"name": "r²SCAN+rVV10 by independent particles, moved to HSE06's gap, without excitons, local fields, phonons or spin–orbit coupling", "program": "dft"}, "caution": "Some of these results are doubtful; see the notes after them.", "values": {"refractive_index_at_589_nm": null, "onset_of_direct_absorption_at_1_per_μm_eV": null}, "structure": {"cell": {"a": 13.824, "b": 3.657, "c": 6.335, "beta": 117.37}, "sites": [["Hf", "2a", 0, 0, 0], ["Ti", "2d", 0, 0.5, 0.5], ["Se", "4i", 0.1238, 0, 0.4668], ["Se", "4i", 0.3734, 0, 0.0491]], "relaxed_in": "r²SCAN+rVV10", "starting_structure": "a calculated one from the Alexandria database"}, "ground_state": {"method": "r²SCAN+rVV10", "program": "dft", "energy_above_hull_meV_per_atom": 16, "magnetic_order": "none"}, "notes_on_the_results": {"notes": ["The unshifted direct gap is under 0.15 eV. The dipoles grow as one over that gap, and a shift doesn't shrink them, so the absorption near the edge can be far too high. So none of the figures in these notes is given as a value.", "Optical spectrum by independent particles, in the DFT code with r²SCAN+rVV10, without excitons, local fields, phonons or spin–orbit coupling. Every transition is moved up by 0.41 eV, which makes the least direct gap 0.46 eV, as in HSE06. That is also its band gap.", "The transition across r²SCAN+rVV10's least direct gap, at Γ, is weak: its Kane energy 2|p|²/m is 0.18 eV, as a mean over polarisations. That is summed over the 2 transitions within about 0.03 eV of the lowest. The first one at that point whose mean Kane energy is 1 eV or more lies 0.59 eV higher.", "Averaged over polarisations, absorption reaches 1 per μm (10⁴ cm⁻¹) at 0.47 eV, which is 0.01 eV above the band gap of 0.46 eV, and 10 per μm at 1.31 eV. At 589 nm (2.10 eV) it is 52 per μm.", "Some polarisation reaches 1 per μm at 0.46 eV, and at 1.26 eV all of them do, a spread of 0.80 eV. The first polarisation lies along b and the last perpendicular to the bc plane, 90° apart.", "Up to 7 eV, the mean ε₂, smoothed by 0.1 eV, has peaks of 19 at 2.1 eV, 9.9 at 4.3 eV and 8.1 at 5.6 eV.", "With the ions held, the mean permittivity is 14.88 in the static limit, for a long-wave index of 3.86 and a birefringence of 1.109. At 589 nm the mean refractive index is 4.01 (3.03 nearly perpendicular to the bc plane, 4.39 at 8° from c and 4.47 along b), with a birefringence of 1.446. That photon's energy lies above the direct gap, so the index there is the real part of a complex one, and can change fast with the wavelength. The mean index doesn't rise from 656 nm to 486, where it is 4.68 and 2.22, so it has no Abbe number.", "Sunlight (AM1.5G) offers 66.8 mA/cm² above the band gap of 0.46 eV, of which a film 500 nm thick on a mirror, with no reflection at its front, absorbs 64.3. With only the radiative loss of a perfect absorber with that gap, the film's efficiency would be 12.3%.", "The shift exceeds the gap that it corrects, so the strength of the absorption near the edge is uncertain. Local fields would lower the index and the absorption most for light polarised perpendicular to its layers.", "The remaining notes are on the crystal's structure and ground state.", "In r²SCAN+rVV10, a gap as narrow as this crystal's is often half the real one, or less.", "Spin–orbit coupling takes the ground state's density of states at the Fermi level from 0.00 to 0.05 per eV per atom."], "on_the_method": {"known_error": "Our tests don't cover a spectrum that fails its checks."}}, "run_times": {"this_property": ["HSE06 single point with band energies, 2 runs (6 atoms, 135 k-points): 24 s (bands at 5 k-points) and 25 s (bands at 4 k-points) on 16 vCPUs (AMD EPYC).", "HSE06 single point (6 atoms, 135 k-points): 15 s on 16 vCPUs (AMD EPYC).", "r²SCAN+rVV10 single point with independent-particle optics (6 atoms, 432 k-points, 88 bands, k·p interpolation between the k-points): 87 s on 4 vCPUs (AMD EPYC).", "r²SCAN+rVV10 single point with independent-particle optics (6 atoms, 432 k-points, 1 k-point for the optics, 19 empty bands): 41 s on 4 vCPUs (AMD EPYC).", "Together these used 26 vCPU-minutes."]}}